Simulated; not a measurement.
{"material": "amorphous ZrO₂", "defect": "H in place of O", "method": "These results are calculated by density functional theory, in the hybrid HSE06 unless a key names another functional. The film is modelled by 6 periodic cells, with no surface, which were chosen from 12 for a low energy and a wide gap. First the learned potential PET-MAD-S 1.6 quenched them from the melt at about 70 K/ps, with springs to keep hot anions from pairing. r²SCAN then aged each by keeping whichever of over 100 local disturbances lowered it, and r²SCAN+rVV10 relaxed it to zero stress. Plain r²SCAN then relaxed its atoms once more. Each site is a random O atom of a cell. The film only relaxes about the defect, and isn't melted or annealed with it, so an impurity that was there during growth may be bonded otherwise. Our plane-wave PAW DFT code relaxed each charge at fixed volume and spin, first in r²SCAN (500 eV) from distorted starts and from the neighbouring charges' structures, and then in HSE06 (450 eV) from the best of those, at Γ. Spin–orbit coupling and zero-point motion are left out. Charged cells have Kumagai and Oba's correction, and vertical levels that of Gake et al., both in our own code, with the film's dielectric constants from perturbation theory in r²SCAN, at Γ in one to three of its cells.", "known_error": "In our tests, mostly on vacancies, H and main-group guests in oxides and nitrides, a site's thermodynamic level in HSE06 moved by 0.05 eV in VASP at the same structures (root mean square), by 0.2 in a cell four times as large, and by 0.2 with 60% more starts, which moved a mean of six sites by 0.1. Most hardly moved, and a few by 1 eV or more. Those starts moved HSE06's vertical levels by 0.4 eV, and formation energies in both HSE06 and r²SCAN by 0.2, apart from two sites in Si₃N₄. Where we compared them, HSE06's gaps of such cells lay from about 1.5 eV under measured ones (SiO₂ and AlN) to about 1 over (Nb₂O₅), so whether a level near an edge is in a real film's gap isn't settled.", "check_against_measurements": "In HSE06, eleven vertical levels in amorphous oxides were 0.9 eV from measured absorption, photoemission and detrapping energies (root mean square), which misses our bar of 0.6, though an absorption also has the attraction that these leave out. The error in a change was 1.2 eV, against 2.1 for predicting none. HSE06's thermodynamic levels in two silicate glasses failed against redox potentials in melts: under 80% of pairs were in order, and changes were worse than predicting none. A melt compensates each charge and these cells don't, and the errors follow the defect's charge, by about 1 eV for each unit.", "definitions": "A level is the Fermi level at which two relaxed charges are equal in energy, whatever barrier lies between them. A vertical level keeps the atoms of its first charge, and has no attraction between electron and hole. Each method's edges are its own highest filled and lowest empty levels of the same cell with nothing added. They can be tail states, and they and the film's own traps can lie on the miscoordinated atoms that a fast quench leaves. U is the level at which a charge gains an electron less that at which it loses one. It is given only at sites where every carrier is on or beside the defect, so its mean needn't be the difference of the mean levels. A carrier counts as spread if under about half of it lies in a sphere of 15 atoms' volume. So small a cell can't hold a shallow, hydrogen-like state. A state with no unpaired electron is spin-restricted. Each method has its own state of each charge, which is the lowest that it found, except that one with a spread carrier has to be 0.7 eV lower to count, and one with a carrier trapped elsewhere 0.5 eV. Charges that weren't tried can be lower, as the film itself can trap further carriers. A bond is any contact within 0.45 Å of the covalent radii's sum that no third atom bridges at over 80°. Formation energies have the Fermi level at the method's own valence edge, and exchange atoms with H₂ molecules and O₂ molecules. They leave out what the glass itself gained, where undoing the defect shows a gain. An atom's spin or share is that in its Voronoi cell.", "charges_tried": ["+1", "0", "−1"], "site": "5 of 6", "place_angstrom": [9.6, 6.25, 8.82], "bonds_of_the_O_that_was_there_in_r2scan": "Zr at 2.11, Zr at 2.14, Zr at 2.22, Zr at 2.49 Å", "the_host_cells_atoms_by_number_of_bonds_in_r2scan": {"O": {"2": 2, "3": 42, "4": 27, "5": 1}, "Zr": {"5": 1, "6": 13, "7": 16, "8": 6}}, "structure_before_relaxing_made_from_the_r2scan_host": {"lattice_angstrom": [[11.204, 0.225, 0.148], [0.222, 10.818, -0.21], [0.147, -0.21, 11.094]], "positions_angstrom": {"O1": [10.89, 10.2, 6.5], "O2": [0.36, 4.47, 8.98], "O3": [2.7, 1.7, 4.26], "O4": [1.97, 10.28, 7.81], "O5": [10.08, 2.82, 10.54], "O6": [5.48, 2.83, 4.78], "O7": [5.04, 0.45, 3.21], "O8": [6.17, 8.89, 4.09], "O9": [1.92, 9.09, 10.5], "O10": [4.14, 3.15, 9.76], "O11": [0.84, 1.11, 2.37], "O12": [7.77, 1.85, 2.73], "O13": [2.63, 1.55, 0.39], "O14": [1.19, 3.8, 0.32], "O15": [4.67, 7.08, 9.78], "O16": [3.24, 2.9, 6.46], "O17": [1.28, 7.68, 4.29], "O18": [2.52, 5.21, 7.84], "O19": [7.47, 0.06, 6.06], "O20": [2.7, 5.44, 1.47], "O21": [10.28, 1.81, 4.56], "O22": [6.87, 7.38, 0.7], "O23": [0.3, 4.13, 6.04], "O24": [10.19, 2.56, 7.76], "O25": [10.8, 9.93, 1.43], "O26": [4.38, 7.54, 1.71], "O27": [7.12, 6.85, 3.22], "O28": [11.03, 7.25, 10.78], "O29": [4.79, 0.23, 5.97], "O30": [9.69, 4.94, 4.52], "O31": [9.7, 10.87, 9.05], "O32": [9.7, 5.46, 0.85], "O33": [10.07, 2.91, 2.05], "O34": [9.14, 7.84, 1.9], "O35": [2.51, 10.11, 5.38], "O36": [2.15, 5.13, 4.26], "O37": [9.0, 8.88, 10.55], "O38": [9.23, 0.97, 0.76], "O39": [6.36, 2.26, 7.9], "O40": [8.51, 8.19, 6.68], "O41": [6.8, 10.05, 9.03], "O42": [8.43, 10.26, 3.4], "O43": [9.81, 7.74, 4.38], "O44": [4.18, 0.34, 8.48], "O45": [7.2, 5.64, 5.64], "O46": [0.42, 6.78, 6.59], "O47": [3.89, 7.79, 4.62], "O48": [4.35, 9.53, 10.66], "O49": [1.83, 1.82, 8.64], "O50": [10.95, 10.18, 3.94], "O51": [1.6, 7.66, 1.62], "O52": [2.91, 10.03, 2.82], "O53": [8.48, 4.42, 7.31], "O54": [7.82, 2.66, 5.45], "O55": [4.72, 5.53, 3.45], "O56": [4.66, 5.13, 5.95], "O57": [5.74, 7.42, 6.9], "O58": [7.32, 7.23, 9.29], "O59": [0.99, 1.46, 6.32], "O60": [2.79, 7.69, 7.61], "O61": [0.53, 0.34, 10.2], "O62": [7.14, 1.96, 10.75], "O63": [0.31, 8.46, 8.47], "O64": [6.81, 9.99, 0.74], "O65": [7.54, 4.67, 2.09], "O66": [2.15, 6.25, 10.26], "O67": [5.98, 4.94, 8.21], "O68": [3.77, 3.03, 2.38], "O69": [11.19, 6.23, 2.79], "O70": [7.97, 4.44, 10.28], "O71": [5.27, 4.54, 0.44], "Zr72": [6.42, 3.89, 6.37], "Zr73": [3.07, 7.94, 0.08], "Zr74": [6.74, 1.24, 4.27], "Zr75": [5.82, 5.89, 1.76], "Zr76": [6.13, 8.51, 10.31], "Zr77": [9.62, 4.12, 9.04], "Zr78": [8.42, 3.24, 0.89], "Zr79": [3.2, 1.03, 2.34], "Zr80": [0.26, 2.06, 0.53], "Zr81": [7.96, 0.06, 10.62], "Zr82": [11.11, 0.8, 8.26], "Zr83": [11.08, 8.49, 2.81], "Zr84": [0.84, 6.49, 8.65], "Zr85": [8.92, 6.85, 10.73], "Zr86": [10.99, 9.47, 10.43], "Zr87": [6.07, 3.49, 9.68], "Zr88": [9.68, 0.8, 2.75], "Zr89": [4.27, 6.28, 7.85], "Zr90": [3.67, 3.69, 4.51], "Zr91": [6.09, 0.3, 7.6], "Zr92": [0.67, 5.75, 0.69], "Zr93": [7.34, 8.83, 2.36], "Zr94": [0.93, 0.61, 4.47], "Zr95": [1.55, 3.49, 7.53], "Zr96": [9.26, 9.5, 5.44], "Zr97": [7.84, 6.55, 7.5], "Zr98": [3.29, 3.73, 0.51], "Zr99": [2.96, 0.88, 6.88], "Zr100": [2.69, -0.08, 9.9], "Zr101": [9.7, 3.31, 5.79], "Zr102": [1.42, 8.63, 6.53], "Zr103": [9.01, 5.92, 2.86], "Zr104": [5.75, 6.85, 4.9], "Zr105": [2.85, 6.77, 3.14], "Zr106": [4.32, 9.78, 4.24], "Zr107": [0.25, 5.83, 4.84], "H108": [9.6, 6.25, 8.82]}}, "gap_in_hse06_ev": 5.26, "gap_in_r2scan_ev": 4.09, "levels": [{"charges": "+1/0", "above_valence_edge_in_hse06_ev": 4.59, "below_conduction_edge_in_hse06_ev": 0.67, "above_valence_edge_in_r2scan_ev": 3.74, "notes_on_hse06": ["Here the spin changes on the atoms beside the H, and hardly on the H itself."]}, {"charges": "0/−1", "above_valence_edge_in_hse06_ev": 4.9, "below_conduction_edge_in_hse06_ev": 0.35, "above_valence_edge_in_r2scan_ev": 4.0, "notes_on_hse06": ["Here a carrier lies mainly on the film's atoms beyond the defect's first neighbours at charge −1, in a trap that the film has anyway or that the defect made."]}], "vertical_levels": [{"from_charge": "0", "to_charge": "+1", "above_valence_edge_in_hse06_ev": 3.74, "below_conduction_edge_in_hse06_ev": 1.52}], "states_in_hse06": [{"charge": "+1", "unpaired_electrons": 0, "lowest_of_the_charges_tried_at_fermi_levels": "below 4.59 eV", "formation_energy_in_hse06_ev": 0.62, "formation_energy_in_r2scan_ev": 1.65, "correction_included_in_hse06_ev": 0.02, "bonds_of_the_added_H": "Zr at 2.05, Zr at 2.09, Zr at 2.31 Å", "unpaired_electrons_tried_in_either_method": [0], "starts": {"HSE06": 1, "r²SCAN": 6}, "largest_force_ev_per_angstrom": 0.026, "relaxed_positions_of_atoms_that_moved_over_0.15_angstrom": {"O2": [0.25, 4.65, 8.81], "O53": [8.54, 4.56, 7.34], "Zr84": [1.06, 6.56, 8.66], "H108": [9.44, 6.18, 8.95]}}, {"charge": "0", "unpaired_electrons": 1, "carriers": "on or beside the defect", "lowest_of_the_charges_tried_at_fermi_levels": "above 4.59 eV and below 4.90 eV", "formation_energy_in_hse06_ev": 5.21, "formation_energy_in_r2scan_ev": 5.39, "bonds_of_the_added_H": "Zr at 2.05, Zr at 2.11, Zr at 2.20 Å", "atoms_with_most_spin": [{"atom": "Zr85", "spin": 0.48, "from_the_added_atom_angstrom": 2.1, "bonds": "H at 2.05, O at 2.14, O at 2.16, O at 2.20, O at 2.27, O at 2.30, O at 2.40, O at 2.53 Å"}], "unpaired_electrons_tried_in_either_method": [1], "starts": {"HSE06": 1, "r²SCAN": 7}, "largest_force_ev_per_angstrom": 0.022, "relaxed_positions_of_atoms_that_moved_over_0.15_angstrom": {"O2": [0.25, 4.67, 8.79], "O10": [4.19, 3.0, 9.85], "O20": [2.59, 5.34, 1.58], "Zr84": [1.06, 6.56, 8.68], "H108": [9.41, 6.24, 8.85]}}, {"charge": "−1", "unpaired_electrons": 0, "carriers": "some trapped elsewhere in the film", "lowest_of_the_charges_tried_at_fermi_levels": "above 4.90 eV", "formation_energy_in_hse06_ev": 10.11, "formation_energy_in_r2scan_ev": 9.39, "correction_included_in_hse06_ev": 0.15, "bonds_of_the_added_H": "Zr at 2.06, Zr at 2.09, Zr at 2.27 Å", "trapped_pairs": [{"what": "a pair of electrons", "mainly_on": [{"atom": "Zr85", "share": 0.26, "from_the_added_atom_angstrom": 2.1, "bonds": "H at 2.09, O at 2.16, O at 2.20, O at 2.25, O at 2.25, O at 2.28, O at 2.29, O at 2.56 Å"}, {"atom": "Zr75", "share": 0.16, "from_the_added_atom_angstrom": 5.0, "bonds": "O at 2.00, O at 2.07, O at 2.12, O at 2.15, O at 2.19, O at 2.35 Å"}, {"atom": "Zr103", "share": 0.14, "from_the_added_atom_angstrom": 4.8, "bonds": "O at 2.12, O at 2.12, O at 2.12, O at 2.13, O at 2.16, O at 2.20, O at 2.73 Å"}]}], "other_minima": [{"uncorrected_energy_over_this_in_hse06_ev": 0.01, "unpaired_electrons": 2}, {"uncorrected_energy_over_this_in_hse06_ev": 0.35, "unpaired_electrons": 2, "carriers": "some away from the defect"}], "unpaired_electrons_tried_in_either_method": [0, 2], "starts": {"HSE06": 4, "r²SCAN": 15}, "largest_force_ev_per_angstrom": 0.023, "relaxed_positions_of_atoms_that_moved_over_0.15_angstrom": {"O2": [0.23, 4.68, 8.78], "O10": [4.2, 2.93, 9.87], "O20": [2.56, 5.33, 1.59], "O22": [6.68, 7.61, 0.72], "O65": [7.51, 4.45, 2.2], "O71": [5.17, 4.69, 0.33], "Zr75": [6.04, 5.88, 1.67], "Zr84": [1.06, 6.56, 8.68], "Zr85": [8.79, 6.79, 10.9], "Zr103": [8.98, 5.9, 2.7], "H108": [9.37, 6.19, 8.98]}}]}